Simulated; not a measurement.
{"formula": "Fe2GeO4", "space_group": "Fd-3m", "property": "relaxed structure and ground state", "method": {"name": "r²SCAN+rVV10", "program": "dft", "in_general": "The crystal is relaxed with density functional theory in a plane-wave PAW code, using r²SCAN+rVV10, with spin. That is r²SCAN, a meta-GGA functional, with the nonlocal rVV10 term for dispersion forces. DFT starts from a learned potential's guess (PET-MAD or PET-OMat) where that lies near the starting structure, and from the starting structure too where the guess goes far. A few collinear magnetic orders are tried wherever a moment survives, and the relaxation keeps the starting symmetry unless such an order lowers it. All this is at 0 K, for perfectly ordered crystals, without zero-point energy, spin–orbit coupling or a Hubbard U.", "caveats": ["The ground state's runs didn't search the filling of the open d or f shell, so a state of lower energy, perhaps with a gap, may have been missed."]}, "caution": "Some of these results are doubtful; see the notes after them.", "structure": {"origin_choice": 2, "cell": {"a": 8.358}, "sites": [["Fe", "16c", 0, 0, 0], ["Ge", "8b", 0.375, 0.375, 0.375], ["O", "32e", 0.2524, 0.2524, 0.2524]], "relaxed_in": "r²SCAN+rVV10", "starting_structure": "a measured one from the Crystallography Open Database", "before_relaxation": {"space_group": "Fd-3m", "origin_choice": 2, "cell": {"a": 8.413}, "sites": [["Fe", "16c", 0, 0, 0], ["Ge", "8b", 0.375, 0.375, 0.375], ["O", "32e", 0.2534, 0.2534, 0.2534]]}}, "values": {"volume_Å3_per_atom": 10.43, "density_g_per_cm3": 5.65, "formation_energy_eV_per_atom": -1.594, "cohesive_energy_eV_per_atom": 5.21, "band_gap_eV": 0.0, "magnetic_order": "ferromagnetic", "net_spin_moment_μB_per_formula_unit": 8.0, "largest_atomic_spin_moment_μB": 3.46}, "measured": ["Measured at an unlisted temperature: a = 8.413 Å (Welch et al., Mineralogical Magazine, 2001; COD 9009520). The relaxed volume is 1.9% smaller. In the measured cell, the relaxed fractional coordinates put every atom within 0.02 Å of its measured place."], "notes_on_the_results": {"notes": ["Relaxed Fe₂GeO₄: space group Fd-3m, 14 atoms in the primitive cell, 10.43 Å³ per atom, 5.65 g/cm³", "Neighbours: Fe has 6 O at 2.11 Å [FeO₆ octahedron]. Ge has 4 O at 1.78 Å [GeO₄ tetrahedron]. O has 1 Ge at 1.78 Å and 3 Fe at 2.11 Å. The shortest Fe–Fe distance is 2.96 Å, Fe–Ge 3.47 Å and Ge–Ge 3.62 Å.", "Formation energy: −1.594 eV per atom, from ferromagnetic bcc Fe (space group Im-3m), Ge (space group Fd-3m) and O₂ molecules.", "Magnetism: undecided, since the lowest states are too close to rank with confidence. One has opposed spins and no net moment, and the results here are for another, which is ferromagnetic, with a net moment of 8.00 μB per formula unit (μ₀M = 1.278 T). The moments within atomic spheres, whose radii are about 0.4 of each atom's shortest bond and so grow with it, are Fe 3.46, O 0.14 μB.", "This is the lowest state found from six collinear starts. On the structure relaxed from parallel spins, rougher runs with fewer k-points give the states these energies in meV per Fe, by the share of Fe–Fe pairs that are opposed: parallel, 0; 1/4 at 2.96 Å and half at 5.12 Å, +3.1; 1/3 at 2.96 Å and 2/3 at 5.12 Å, +22; 2/3 at 2.96 Å and 1/3 at 5.12 Å, +30. With each relaxed and with the full k-points, the best other state lies 0.1 meV per Fe higher. The gap depends on the order: in r²SCAN+rVV10 and on the same k-points, the other state, with opposed spins and no net moment, has a gap of 0.25 eV. The list leaves out further states, from +42 up.", "The Fe ions lie on a symmetry axis with their d level partly filled, and no run started from a Jahn–Teller distortion that alternates from ion to ion. So r²SCAN+rVV10 could have missed a gap that needs such a distortion, or an order of the orbitals or charges.", "Band gap (r²SCAN+rVV10): none, so it is a metal. The density of states at the Fermi level, averaged over about 0.1 eV, is 0.51 per eV per atom. Its spin polarisation is 99%, in favour of the minority spin. It isn't a half-metal: the majority spin has a gap of 1.71 eV, but the Fermi level lies 0.05 eV above it."]}, "run_times": {"this_calculation": ["r²SCAN+rVV10 single point, 4 runs (14 atoms, spin-polarised): from 12 s (5×5×5 k-mesh, light settings) to 35 s (4×4×4 k-mesh) on 4 vCPUs (Intel Xeon), summing to 88 s.", "r²SCAN+rVV10 single point, 6 runs (spin-polarised): from 12 s (14 atoms, 9×9×9 k-mesh) to 57 s (28 atoms, 432 k-points) on 16 vCPUs, summing to 2.5 min.", "r²SCAN+rVV10 relaxation, 2 runs (spin-polarised): 73 s (14 atoms, 7×7×7 k-mesh, 4 steps) and 78 s (28 atoms, 64 k-points, 5 steps) on 16 vCPUs.", "r²SCAN+rVV10 single point (14 atoms, 5×5×5 k-mesh, light settings): 6 s on 4 vCPUs (Intel Xeon).", "r²SCAN+rVV10 single point with band energies, 2 runs (14 atoms, 864 k-points, spin-polarised): 17 s (bands at 68 k-points) and 19 s (bands at 2 k-points) on 16 vCPUs.", "Together these used 96 vCPU-minutes."]}}